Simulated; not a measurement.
{"formula": "Sc5Ru4Pd", "space_group": "P4/mmm", "property": "orbital make-up of the electronic states", "method": {"name": "r²SCAN, with Löwdin's projections of the states", "program": "our DFT code", "known_error": "In our tests on 61 crystals, our DFT code and VASP agreed within 0.05 eV on a centre and 1 point on a share nine times in ten, but another choice of orbitals often changes a share by 10 to 60% of itself, and typically moves a centre by 0.1 eV, or by 0.3 for an early metal's d and 0.7 for a metal's p."}, "notes": ["Our DFT code projects the states on free atoms' orbitals, made orthogonal by Löwdin's method, and our own script averages over energy, so counts and shares are approximate.", "A shell's centre is the mean energy of the middle 80% of its filled states, over all its element's atoms, and its marks are the means around their 10% and 90% points. Its count includes its share of the bonds, so a formally empty shell has one too.", "Energies are from the Fermi level, and states are counted down to −12 eV, or −17 for Sc 3d. A shell may have gaps between its marks, so its centre is a mean and needn't be a level. Weight in a distant band can pull a mark far out, and the centre too.", "Densities of states are of both spins, and are converged to about 5%, except beside narrow peaks and in dips. Those at the Fermi level are averaged over about 0.1 eV, so beside a steep edge they take in its tail.", "The rest of the states lies in shells that aren't named, such as most elements' outer s, or in no orbital, as between the atoms. Most metals' empty p shells aren't projected on, so their neighbours' counts and shares take in part of that weight.", "The d shell of Sc is wide enough to take in part of the neighbours' states, so its weight in the filled states and at the Fermi level can be too high."], "structure": {"cell": {"a": 3.219, "c": 15.976}, "sites": [["Sc", "1a", 0, 0, 0], ["Sc", "2g", 0, 0, 0.1976], ["Sc", "2g", 0, 0, 0.3928], ["Ru", "2h", 0.5, 0.5, 0.0999], ["Ru", "2h", 0.5, 0.5, 0.3009], ["Pd", "1d", 0.5, 0.5, 0.5]], "relaxed_in": "r²SCAN", "starting_structure": "a calculated one from the Alexandria database"}, "values": {"filled_shells": {"Sc 3d": {"electrons_per_atom": 1.8, "centre_eV": -1.89, "lower_mark_eV": -3.5, "upper_mark_eV": -0.4}, "Ru 4d": {"electrons_per_atom": 7.6, "centre_eV": -1.71, "lower_mark_eV": -3.0, "upper_mark_eV": -0.6}, "Pd 4d": {"electrons_per_atom": 9.3, "centre_eV": -3.53, "lower_mark_eV": -4.3, "upper_mark_eV": -2.2}}, "states_at_the_fermi_level_per_eV_per_atom": 0.51, "mean_states_per_eV_per_atom_in_ranges_from_the_fermi_level": {"−1.5 to 0 eV": 1.26, "−0.3 to 0 eV": 0.77, "0 to 0.3 eV": 0.48, "0 to 1.5 eV": 0.39}, "shares_at_the_fermi_level_percent": {"Sc 3d": 40, "Ru 4d": 31, "Pd 4d": 2, "the rest": 26}, "states_at_the_fermi_level_per_eV_per_atom_of_its_element": {"Sc 3d": 0.41, "Ru 4d": 0.4, "Pd 4d": 0.09}}, "ground_state": {"method": "r²SCAN", "program": "our DFT code", "energy_above_hull_meV_per_atom": 4, "magnetic_order": "none"}, "notes_on_the_results": {"notes": ["Within 1.5 eV of the Fermi level the density of states, per eV and atom and averaged over about 0.1 eV, is highest (1.64) at −0.90 eV. Within 1.5 eV of the Fermi level it is lowest (0.26) at +0.70 eV."]}, "run_times": {"this_property": ["Our DFT code, r²SCAN single point with density of states (10 atoms, 363 k-points, 2,000-point k-mesh for the density of states): 15 s on 16 vCPUs (AMD EPYC)."]}}